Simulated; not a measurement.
{"formula": "Y3SbS6", "space_group": "Cmc2_1", "property": "effective masses", "method": {"name": "r²SCAN without spin–orbit coupling or phonons, as the bare bands' conductivity masses, averaged over each edge's carriers at 300 K", "program": "The DFT code and BoltzTraP2 26.3.1", "known_error": "In our tests against HSE06 with spin–orbit coupling, r²SCAN's mean masses were 8% off for the electrons of 12 semiconductors and 13% off for the holes of nine, which were mostly too light."}, "notes": ["A carrier's mass is the harmonic mean over directions.", "The distance to the next band is the least at one k-point, among the states within 0.1 eV of the edge.", "Coordinates of k are in the reciprocal axes of the conventional cell.", "The remaining notes are on the crystal's structure and ground state.", "The gap in r²SCAN is typically 20 to 30% too narrow, by our tests."], "structure": {"cell": {"a": 10.589, "b": 13.339, "c": 6.809}, "sites": [["Y", "4a", 0, 0.0956, 0], ["Y", "8b", 0.1854, 0.3986, 0.0898], ["Sb", "4a", 0, 0.3215, 0.6115], ["S", "4a", 0, 0.269, 0.2277], ["S", "4a", 0, 0.4866, 0.8578], ["S", "8b", 0.1656, 0.0293, 0.2907], ["S", "8b", 0.1666, 0.2336, 0.8052]], "relaxed_in": "r²SCAN", "starting_structure": "a calculated one from the Alexandria database"}, "values": {"electron_mass_mₑ": 1.1, "electron_masses_by_direction_mₑ": {"along b": 0.78, "along a": 1.1, "along c": 1.7}, "electron_density_of_states_mass_mₑ": 1.7, "effective_density_of_conduction_states_at_300_K_per_cm3": 5.5e+19, "conduction_bottom_at": "near k = (0, 0, 0.27)", "distance_to_the_next_conduction_band_eV": 0.43, "hole_mass_mₑ": 1.9, "hole_masses_by_direction_mₑ": {"along c": 1.2, "along b": 2.5, "along a": 3.2}, "hole_density_of_states_mass_mₑ": 3.3, "effective_density_of_valence_states_at_300_K_per_cm3": 1.5e+20, "valence_top_at": "near k = (0, 1, 0.2)", "distance_to_the_next_valence_band_eV": 0.45}, "ground_state": {"method": "r²SCAN", "program": "dft", "energy_above_hull_meV_per_atom": 67, "magnetic_order": "none"}, "run_times": {"this_property": ["r²SCAN single point with band energies, 6 runs (20 atoms, 24 k-points): from 12 s (bands at 37 k-points) to 67 s (bands at 320 k-points) on 16 vCPUs, summing to 3.8 min.", "r²SCAN single point with band energies (20 atoms, 24 k-points, bands at 2 k-points): 15 s on 4 vCPUs (AMD EPYC).", "BoltzTraP2, band interpolation and Boltzmann transport (20 atoms, 4 bands, 457 irreducible k-points): 7 s on 4 vCPUs (AMD EPYC).", "Together these used 62 vCPU-minutes."]}}